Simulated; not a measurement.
{"formula": "Nb3VS8", "space_group": "R-3m", "property": "orbital make-up of the electronic states", "method": {"name": "r²SCAN+rVV10, with Löwdin's projections of the states", "program": "our DFT code", "known_error": "In our tests on 61 crystals, our DFT code and VASP agreed within 0.05 eV on a centre and 1 point on a share nine times in ten, but another choice of orbitals often changes a share by 10 to 60% of itself, and typically moves a centre by 0.1 eV, or by 0.3 for an early metal's d and 0.7 for a metal's p."}, "notes": ["Our DFT code projects the states on free atoms' orbitals, made orthogonal by Löwdin's method, and our own script averages over energy, so counts and shares are approximate.", "A shell's centre is the mean energy of the middle 80% of its filled states, over all its element's atoms, and its marks are the means around their 10% and 90% points. Its count includes its share of the bonds, so a formally empty shell has one too.", "Energies are from the Fermi level, and states are counted down to −17 eV. A shell may have gaps between its marks, so its centre is a mean and needn't be a level. Weight in a distant band can pull a mark far out, and the centre too.", "Densities of states are of both spins, and are converged to about 5%, except beside narrow peaks and in dips. Those at the Fermi level are averaged over about 0.1 eV, so beside a steep edge they take in its tail.", "The rest of the states lies in shells that aren't named, such as most elements' outer s, or in no orbital, as between the atoms. Most metals' empty p shells aren't projected on, so their neighbours' counts and shares take in part of that weight.", "The remaining notes are on the crystal's structure and ground state.", "Without a U, r²SCAN+rVV10 can turn an insulating sulfide or selenide with moments into a metal, as r²SCAN did GaV₄S₈ in our tests, though most such metals had no gap in HSE06 either.", "r²SCAN+rVV10 can give a metal moments that are too large, or that the real one lacks, and can choose the wrong order."], "caution": "The crystal's structure or ground state is in some doubt; see the notes after the results.", "structure": {"cell": {"a": 6.748, "c": 18.057}, "sites": [["Nb", "9d", 0.5, 0, 0.5], ["V", "3b", 0, 0, 0.5], ["S", "6c", 0, 0, 0.2511], ["S", "18h", 0.164, 0.836, 0.582]], "relaxed_in": "r²SCAN+rVV10", "starting_structure": "a calculated one from the Alexandria database"}, "values": {"filled_shells": {"Nb 4d": {"electrons_per_atom": 3.9, "centre_eV": null, "lower_mark_eV": null, "upper_mark_eV": -0.8}, "V 3d": {"electrons_per_atom": 3.7, "centre_eV": -2.22, "lower_mark_eV": -5.8, "upper_mark_eV": -0.2}, "S 3p": {"electrons_per_atom": 4.4, "centre_eV": -3.46, "lower_mark_eV": -5.3, "upper_mark_eV": -1.6}}, "states_at_the_fermi_level_per_eV_per_atom": 0.4, "mean_states_per_eV_per_atom_in_ranges_from_the_fermi_level": {"−1.5 to 0 eV": 0.33, "−0.3 to 0 eV": 0.5, "0 to 0.3 eV": 0.45, "0 to 1.5 eV": 0.54}, "shares_at_the_fermi_level_percent": {"Nb 4d": 45, "S 3p": 27, "V 3d": 24, "the rest": 4}, "states_at_the_fermi_level_per_eV_per_atom_of_its_element": {"Nb 4d": 0.73, "V 3d": 1.14, "S 3p": 0.17}}, "ground_state": {"method": "r²SCAN+rVV10", "program": "our DFT code", "energy_above_hull_meV_per_atom": 64, "magnetic_order": "antiferromagnetic"}, "notes_on_the_results": {"notes": ["Part of Nb 4d lies far down, among the s bands, which pull its lower mark down to −10.0 eV, and can pull its centre too, which comes out at −4.00 eV, so neither is given as a value.", "Within 1.5 eV of the Fermi level the density of states, per eV and atom and averaged over about 0.1 eV, is highest (0.78) at +1.30 eV. Within 1.5 eV of the Fermi level it is lowest (0.14) at −0.85 eV.", "The remaining notes are on the crystal's structure and ground state.", "A non-collinear magnetic order, of which none was calculated, is likely to be lower."]}, "run_times": {"this_property": ["Our DFT code, r²SCAN+rVV10 single point with density of states (24 atoms, 120 k-points, 630-point k-mesh for the density of states, spin-polarised): 3.8 min on 16 vCPUs (AMD EPYC)."]}}